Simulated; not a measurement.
{"formula": "BiGaIr2S6", "space_group": "P2_1/m", "property": "point defect", "of": {"defect": "Bi vacancy"}, "method": {"name": "r²SCAN supercell at one k-point, searched from several starting structures in PBEsol, corrected for its size, and set against HSE06's band edges", "program": "VASP 6.6.1, with our DFT code for the band edges and the permittivity, and pydefect 0.10.1 for the correction"}, "notes": ["Charges from +1 to −3 were calculated, in a supercell of 60 atoms whose images lie 10.6 Å apart. There, at one mean-value k-point, away from Γ, VASP relaxed 36 defect structures with PBEsol, and then, with r²SCAN, the best at each charge that the defect held. A relaxation stops, often at its first step in the second functional, once it is predicted to gain under 4 meV more in the first or 8 meV in the second, and that gain is counted. One that runs out of steps may have up to 50 meV left. The size correction (after Kumagai and Oba) uses a static permittivity of 13 to 26 by axis.", "At a charge of −1 or above, the vacancy's holes can bond the anions around it in many ways. So further starting structures brought those anions together, or moved one towards the empty site. The most promising new structures, if any, were also relaxed in r²SCAN, and count where it finds them clearly lower. A still lower one isn't ruled out."], "caution": "Some of these results are doubtful; see the notes after them.", "structure": {"cell": {"a": 10.56, "b": 3.683, "c": 11.565, "beta": 116.24}, "sites": [["Bi", "2e", 0.0995, 0.25, 0.372], ["Ga", "2e", 0.6623, 0.25, 0.9211], ["Ir", "2e", 0.2516, 0.25, 0.7526], ["Ir", "2e", 0.4572, 0.25, 0.3532], ["S", "2e", 0.0499, 0.25, 0.7963], ["S", "2e", 0.2537, 0.25, 0.1446], ["S", "2e", 0.4587, 0.25, 0.7228], ["S", "2e", 0.6322, 0.25, 0.5699], ["S", "2e", 0.6399, 0.25, 0.107], ["S", "2e", 0.8554, 0.25, 0.3917]], "relaxed_in": "r²SCAN", "starting_structure": "a calculated one from the Open Quantum Materials Database"}, "values": {"host_band_gap_eV": 1.65, "stable_charges": [1, -1, -3], "further_charges_may_be_stable": true, "transition_levels": [{"charges": "+1/-1", "above_valence_band_eV": 0.17, "below_conduction_band_eV": 1.48}, {"charges": "-1/-3", "above_valence_band_eV": 0.64, "below_conduction_band_eV": 1.0}], "formation_energy_with_fermi_level_at_valence_band_top_eV": {"+1": 1.8, "-1": 2.13, "-3": 3.41}, "formation_energy_with_fermi_level_in_mid_gap_eV": 0.95, "growth_for_these_energies": {"favours_the_defect": "most", "chemical_potentials_from_elements_at_0_K_eV": {"Bi": -0.67}, "in_equilibrium_with": ["the phases into which the crystal would decompose, in its place", "solid BiIr₄S₈ (structure by analogy)", "solid IrS₂ from the Materials Project"]}, "opposite_growth": {"chemical_potentials_from_elements_at_0_K_eV": {"Bi": -0.01}, "in_equilibrium_with": ["the phases into which the crystal would decompose, in its place", "solid BiIr₄S₈ (structure by analogy)", "solid Bi₂S₃ from the Materials Project", "solid BiIrS from the Materials Project"], "adds_to_formation_energy_eV": 0.66}}, "ground_state": {"method": "r²SCAN", "program": "our DFT code", "energy_above_hull_meV_per_atom": 28, "magnetic_order": "none"}, "notes_on_the_results": {"notes": ["Aligned by the mean electrostatic potential, HSE06's valence-band top lies 0.45 eV below r²SCAN's, and its conduction-band bottom 0.24 eV above r²SCAN's, whose gap is 0.96 eV with the supercell's settings. These values leave out spin–orbit coupling, which narrows the ground state's gap by 0.07 eV. Unless it is said below, a deep level stays put while those edges move, so its depth changes by that edge's shift.", "The level (+1/−1) is where those two charges cross, but the charge 0 may be stable between them, since its hole might trap itself in so polar a crystal, and no distortion that would trap it was calculated. The charge of +1 may not be stable at all, since the state at a charge of 0 may lie lower. The level (−1/−3) takes more than one electron at once, but there the charge −2 lies 0.02 eV higher with its hole self-trapped (and its self-interaction taken out), so near that a negative U isn't shown.", "At a charge of −3, its 7 nearest S (at first 2.64 to 3.19 Å away) move by up to 0.2 Å outwards and 0.2 Å inwards. At a charge of −1, its 7 nearest S (at first 2.64 to 3.19 Å away) move by up to 0.4 Å outwards and 0.8 Å inwards, and two S have formed a bond of 2.18 Å. At a charge of +1, one S atom nearby moves 2.1 Å, into the empty site, and then has 2 S at 2.09 to 2.14 Å.", "These energies put the crystal 28 meV per atom above its competing phases of other formulas, which is within the functional's error, so it is taken as level with them, which narrows the chemical potentials' range or fixes them.", "The following capture's numbers are only for information, and aren't settled, since one of its two states is never stable. At a charge of −2 the defect can capture an electron from the conduction-band bottom, which frees 1.03 eV. The atoms then move, by 3.5 amu^½ Å in mass-weighted distance, and give 0.24 eV to phonons, so the emission peaks at 0.79 eV. Of that relaxation, 0.08 eV is the correction for the cell's size, mostly for the ions' polarisation beyond it. The motion and its forces are only those within the cell. By the forces that set off that motion, the phonons' mean energy is 29 meV, and so the Huang–Rhys factor is 8.1. That makes the band 0.20 eV wide at half its height in the cold, and 0.27 eV at 300 K. The two states' parabolas cross 0.65 eV up, which is the classical barrier to capture without light. Any error in HSE06's gap passes into these energies. This capture is at the level (−2/−3), 0.62 eV above the valence-band top and 1.03 eV below the conduction-band bottom. That isn't among the levels above, since the state at a charge of −2 misses being stable by 0.02 eV where it comes nearest. In that state the hole traps itself. 30% of its orbital is on one S, with 29% on one Ir and 10% on another S nearby. The first S's bond to Ir, of 2.39 Å, shortens by 0.09 Å, and its bond to Bi, of 2.51 Å, lengthens by 0.09 Å.", "These further numbers aren't settled. With a calculated band mass of 0.84 free-electron masses, a hydrogen-like model would bind the hole at a charge of 0 by roughly 0.039 eV.", "With the Fermi level at the valence-band top, the formation energy is 2.79 eV at a charge of −2. By these runs that charge is never stable.", "With the Fermi level less than 0.51 eV below the conduction-band bottom its energy is below zero, so it would form until it had pushed the Fermi level back.", "The size correction reaches 1.7 eV, so the energy at a charge of −3 is less sure. The level (+1/−1) lies inside r²SCAN's own valence band, and would leave the gap if it moved with that edge to HSE06's. Only the nearest neighbours are listed, so longer bonds may be left out.", "The remaining notes are on the crystal's structure and ground state.", "Spin–orbit coupling narrows the gap in r²SCAN little, if at all. In our tests on such compounds of Pb, Bi or Po, that gap was typically 20 to 30% narrower than HSE06's, which may itself be too wide."], "on_the_method": {"known_error": "This sort of defect wasn't checked systematically, but donors' levels deeper than 0.1 eV were 0.4 eV from measured ones on average, and anion vacancies' 0.6 eV; formation energies were 0.5 eV off for Schottky and Frenkel pairs, nearly all in halides, and a like calculation of neutral oxygen vacancies was 0.8 eV off."}}, "run_times": {"this_property": ["Our DFT code, r²SCAN single point (20 atoms, 24 k-points): 22 s on 4 vCPUs (AMD EPYC).", "Our DFT code, r²SCAN single point (20 atoms, 100 k-points): 16 s on 16 vCPUs (AMD EPYC).", "Our DFT code, HSE06 single point with band energies (20 atoms, 48 k-points, bands at 4 k-points): 3.1 min on 32 vCPUs (AMD EPYC).", "Our DFT code, r²SCAN single point with band energies (20 atoms, 70 k-points, bands at 4 k-points): 10 s on 16 vCPUs (AMD EPYC).", "Our DFT code, r²SCAN DFPT Γ-point phonons, permittivity and Born charges with their ground state (20 atoms, 70 k-points, further k-points of its own for the field's response): 3.5 min on 16 vCPUs (AMD EPYC).", "pydefect, finite-size charge corrections, 45 runs: 2 to 6 s each on 4 vCPUs (AMD EPYC), summing to 2.2 min.", "Its runs, timed or not, include those on the perfect crystal, and any on an element, but not those behind its hull of competing phases."]}}